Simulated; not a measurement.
{"material": "amorphous SiO₂/largely crystalline HfO₂ with an oxide layer of 50% Al and 50% Be, at 3.6×10¹⁴ cations/cm²", "family": "thinner and thicker dipole layers between amorphous silica and largely crystalline hafnia", "design": {"dopant": "Be", "codopant": "Al", "share": 50, "cations": 4}, "added_cations_1e14_per_cm2": {"Al": 1.81, "Be": 1.81}, "method": "Learned potentials made this structure. NEP89 quenched the two films, and PET-MAD relaxed them, and then, with every mass set to 25 u, melted the middle of the stack at 5000 K, held it at 3200 K for 4.5 ps, cooled it to 1400 K in 9 ps and then to 100 K, and relaxed it. r²SCAN at 500 eV (PAW, Γ point, dipole correction) then relaxed it for up to 12 steps, towards 0.12 eV/Å. Atoms tagged 0 stayed where the potentials put them, and those tagged 2 moved as one body. The undoped stacks' and crystalline oxides' values were calculated beforehand in the DFT code, with the same PAW files. A threshold shift is the vacuum step of a blank, which is the same stack with a layer of HfO₂, less this stack's. The blank's layer has as many cations as this one. What HSE06 adds to the blank is taken from a blank with eight. No cell was tested for whether bonds still join the silica to the hafnia.", "check_against_measurements": "At this dose the method failed its check. With La, Al and Y, mean shifts from the blank were 0.165 V off, where predicting no shift gives 0.166, though the three came out in the measured order. From the stack with no layer, which wasn't the check's zero, they were 0.05 V off. The measured values were interpolated or scaled from other doses, and the other elements and quantities are unchecked at this one. Measured with Al alone, in other stacks: +40 mV for each 10¹⁴/cm² (Suarez-Segovia et al., IEEE Electron Device Letters), and +0.12 V for 0.56 nm of its oxide (Zheng et al., IEEE Transactions on Electron Devices, 2022). No measured shift was compared for Be.", "limits": "There is no silicon channel, gate metal or fixed charge, and the layer was put at the interface by hand. The potentials have no explicit long-range electrostatics. PET-MAD's energies favour large dipoles more than r²SCAN's do, so it probably exaggerates differences between layers. The slab's free faces can set its gap. The melt's height is fixed by an assumed volume for each oxide, which the added thickness mostly repeats.", "note": "This is one small glass. Its step scatters from glass to glass by 0.6 to 1.2 V, depending on the layer, so only the mean of many is a prediction. A state's shares are as the DFT code divides it among the atoms, and another division would give other shares.", "zero_of_the_shifts": "The blank only adds HfO₂ to HfO₂, which should shift nothing, yet its vacuum step lies 0.21 ± 0.05 V from that of the stack with no layer, for an unknown cause. So the zero of these shifts is unsure by about that much, and those from the blank were mostly more negative than the measured ones.", "threshold_shift_of_all_cells_V": {"mean": 0.135, "standard_error": 0.071, "cells": 126, "mean_from_the_stack_with_no_layer": 0.341}, "r2SCAN": {"vacuum_step_hafnia_less_silica_eV": -1.954, "slab_gap_eV": 4.223, "highest_filled_state_shares": {"Si": 0.03, "O": 0.93, "Hf": 0.02, "Al": 0.0, "Be": 0.02}, "lowest_empty_state_shares": {"Si": 0.0, "O": 0.38, "Hf": 0.62, "Al": 0.0, "Be": 0.0}, "threshold_shift_V": -0.261, "largest_force_left_eV_per_angstrom": 0.083, "dopants": {"Al": {"effective_coordination_number": 4.4, "oxygen_bond_angstrom": 1.806, "share_of_its_oxygens_on_Si": 0.56, "share_of_its_oxygens_on_Hf": 0.67}, "Be": {"effective_coordination_number": 3.4, "oxygen_bond_angstrom": 1.58, "share_of_its_oxygens_on_Si": 0.67, "share_of_its_oxygens_on_Hf": 0.83}}, "Si_O_Si_bridges": 38, "oxygens_on_one_Si": 20, "O_O_bonds": 0}, "structure_from_the_learned_potentials": {"cell_angstrom": [10.5, 10.5, 27.0], "elements": "Si O Si Si Si O O Si O O Si O O O O O Si O Si O O O O Si O Si Si O O O O Si O O O Si Si Si O O O Si Si Si Si O Si O O O O O O Si O O Si O O O O O O O O O Si O O Si O O Hf Hf O O O O Hf O Hf O O O O O O O Hf O O O O Hf Hf O O O Hf Hf O O Hf Hf O O O Hf O O O O O O O Hf Hf O Hf O O O O O O O O Hf O Hf O Hf Hf O O Hf O Hf O Hf O Hf Hf O O O Al O O Be Be Al O", "tags": "000101000001100001110101011000110100001110110110101011000011010011101011212221211122111211212222122122212211221122212211112211121211211221221111111111111", "positions_angstrom": [[4.517, 4.554, 6.066], [3.075, 4.313, 6.759], [4.161, 9.939, 6.083], [7.629, 8.038, 11.707], [8.043, 7.101, 6.149], [4.391, 0.83, 10.082], [4.951, 3.144, 5.41], [3.866, 0.668, 8.564], [1.1, 3.578, 8.426], [8.564, 9.489, 8.515], [5.426, 1.963, 6.426], [9.578, 0.265, 10.7], [8.786, 0.619, 13.285], [9.339, 2.092, 8.154], [1.422, 2.11, 6.319], [8.844, 5.83, 5.552], [1.598, 0.598, 6.899], [5.472, 8.379, 14.045], [4.496, 1.303, 11.661], [7.322, 9.557, 11.104], [9.036, 8.365, 6.211], [6.294, 5.029, 12.102], [6.899, 2.22, 6.992], [1.922, 8.024, 14.479], [2.257, 0.732, 8.378], [5.463, 5.971, 11.044], [8.664, 9.517, 10.142], [7.51, 6.721, 7.646], [4.508, 1.939, 7.78], [8.569, 0.456, 6.257], [4.426, 5.14, 13.711], [2.148, 0.333, 13.37], [5.689, 4.797, 7.173], [2.746, 7.101, 13.428], [2.621, 10.382, 5.864], [6.006, 6.187, 7.945], [9.541, 4.578, 6.268], [8.461, 1.982, 6.773], [3.872, 5.914, 11.345], [5.785, 5.861, 9.493], [8.948, 7.952, 10.684], [9.264, 9.726, 7.047], [3.707, 3.788, 17.147], [3.156, 5.659, 12.82], [1.624, 3.633, 6.873], [0.021, 2.418, 12.269], [9.964, 0.758, 12.216], [5.227, 0.574, 5.612], [6.095, 7.394, 11.556], [0.638, 4.596, 6.008], [9.784, 5.111, 12.528], [5.017, 7.252, 7.224], [3.336, 0.38, 12.317], [5.933, 9.257, 15.304], [9.304, 4.631, 7.901], [4.519, 5.859, 5.075], [5.155, 7.275, 5.598], [0.322, 10.137, 7.092], [8.007, 7.385, 13.153], [5.735, 0.384, 15.275], [6.736, 7.377, 5.214], [2.431, 7.845, 16.044], [4.384, 8.617, 5.177], [4.37, 9.854, 7.723], [2.396, 9.585, 14.37], [9.591, 3.695, 10.289], [9.445, 3.694, 11.879], [8.979, 3.137, 5.751], [5.888, 0.904, 12.403], [10.008, 3.449, 8.786], [7.553, 2.104, 15.909], [0.363, 7.713, 14.174], [3.622, 2.863, 20.405], [1.61, 6.78, 17.678], [8.865, 1.452, 19.92], [3.624, 1.491, 21.879], [1.875, 3.981, 20.103], [3.676, 2.722, 18.383], [0.123, 2.866, 20.4], [7.018, 2.652, 18.315], [5.752, 1.295, 17.404], [8.93, 6.871, 16.211], [5.37, 1.452, 19.919], [3.62, 6.75, 21.85], [3.622, 5.361, 17.503], [10.44, 7.875, 18.163], [5.812, 6.091, 15.793], [1.877, 9.238, 20.091], [6.935, 4.14, 16.087], [6.144, 3.261, 14.01], [7.122, 4.311, 21.923], [2.015, 4.55, 12.864], [3.619, 4.308, 21.925], [0.125, 8.121, 20.371], [5.37, 5.459, 21.489], [8.871, 3.978, 20.108], [10.489, 3.845, 14.67], [3.628, 9.547, 21.909], [8.875, 0.196, 21.497], [9.778, 6.063, 14.368], [5.37, 3.979, 20.113], [0.124, 4.311, 21.918], [7.125, 8.117, 20.375], [6.172, 6.536, 13.87], [0.122, 6.751, 21.843], [5.368, 6.706, 19.897], [6.866, 5.288, 17.851], [8.812, 5.952, 17.97], [5.38, 9.235, 20.094], [1.874, 6.71, 19.893], [2.326, 3.145, 16.484], [8.89, 4.067, 16.914], [7.12, 1.493, 21.88], [0.126, 9.548, 21.909], [0.124, 1.492, 21.87], [8.744, 1.672, 17.646], [3.626, 8.118, 20.373], [7.12, 6.751, 21.852], [7.048, 1.412, 13.859], [3.493, 7.883, 18.279], [1.958, 1.749, 14.116], [7.294, 0.081, 17.802], [8.866, 6.707, 19.894], [7.129, 9.548, 21.914], [3.985, 0.357, 17.512], [0.279, 5.242, 18.249], [9.646, 0.13, 16.852], [1.874, 5.459, 21.482], [8.077, 3.073, 12.457], [7.12, 2.865, 20.406], [0.225, 2.39, 18.078], [8.626, 8.98, 17.078], [8.872, 5.459, 21.484], [1.745, 10.039, 17.3], [7.247, 7.803, 18.214], [5.377, 0.197, 21.498], [1.878, 1.454, 19.918], [0.441, 3.995, 16.605], [8.875, 9.236, 20.092], [1.878, 0.197, 21.495], [7.521, 9.04, 15.483], [2.084, 1.309, 17.833], [5.405, 6.813, 17.653], [7.746, 5.108, 14.382], [5.065, 8.66, 16.571], [4.29, 2.868, 11.996], [1.188, 3.188, 13.53], [0.926, 5.82, 15.93], [0.778, 10.441, 12.591], [7.19, 4.133, 13.116], [4.932, 3.726, 13.082], [3.318, 9.207, 17.017], [5.077, 3.256, 16.451]]}, "structure_after_r2SCAN": {"cell_angstrom": [10.5, 10.5, 27.0], "elements": "Si O Si Si Si O O Si O O Si O O O O O Si O Si O O O O Si O Si Si O O O O Si O O O Si Si Si O O O Si Si Si Si O Si O O O O O O Si O O Si O O O O O O O O O Si O O Si O O Hf Hf O O O O Hf O Hf O O O O O O O Hf O O O O Hf Hf O O O Hf Hf O O Hf Hf O O O Hf O O O O O O O Hf Hf O Hf O O O O O O O O Hf O Hf O Hf Hf O O Hf O Hf O Hf O Hf Hf O O O Al O O Be Be Al O", "tags": "000101000001100001110101011000110100001110110110101011000011010011101011212221211122111211212222122122212211221122212211112211121211211221221111111111111", "positions_angstrom": [[4.517, 4.554, 6.066], [3.075, 4.313, 6.759], [4.161, 9.939, 6.083], [7.658, 7.892, 11.661], [8.043, 7.101, 6.149], [4.393, 0.773, 10.073], [4.951, 3.144, 5.41], [3.866, 0.668, 8.564], [1.1, 3.578, 8.426], [8.564, 9.489, 8.515], [5.426, 1.963, 6.426], [9.612, 0.138, 10.669], [8.828, 0.444, 13.255], [9.339, 2.092, 8.154], [1.422, 2.11, 6.319], [8.844, 5.83, 5.552], [1.598, 0.598, 6.899], [5.416, 8.169, 13.938], [4.489, 1.13, 11.664], [7.354, 9.431, 11.115], [9.036, 8.365, 6.211], [6.33, 4.904, 12.054], [6.899, 2.22, 6.992], [1.87, 7.826, 14.401], [2.257, 0.732, 8.378], [5.48, 5.844, 11.016], [8.682, 9.409, 10.127], [7.51, 6.721, 7.646], [4.508, 1.939, 7.78], [8.569, 0.456, 6.257], [4.393, 4.954, 13.667], [2.177, 0.12, 13.325], [5.689, 4.797, 7.173], [2.679, 6.909, 13.343], [2.621, 10.382, 5.864], [6.006, 6.187, 7.945], [9.541, 4.578, 6.268], [8.461, 1.982, 6.773], [3.892, 5.767, 11.317], [5.793, 5.786, 9.47], [8.967, 7.829, 10.625], [9.264, 9.726, 7.047], [3.621, 3.516, 17.044], [3.134, 5.476, 12.76], [1.624, 3.633, 6.873], [0.037, 2.25, 12.213], [10.003, 0.596, 12.183], [5.227, 0.574, 5.612], [6.12, 7.266, 11.51], [0.638, 4.596, 6.008], [9.78, 4.945, 12.512], [5.017, 7.252, 7.224], [3.389, 0.123, 12.297], [5.849, 9.052, 15.202], [9.304, 4.631, 7.901], [4.519, 5.859, 5.075], [5.155, 7.275, 5.598], [0.322, 10.137, 7.092], [8.02, 7.225, 13.104], [5.668, 0.18, 15.196], [6.736, 7.377, 5.214], [2.372, 7.575, 15.954], [4.384, 8.617, 5.177], [4.37, 9.854, 7.723], [2.388, 9.379, 14.347], [9.569, 3.613, 10.29], [9.443, 3.526, 11.873], [8.979, 3.137, 5.751], [5.912, 0.754, 12.346], [10.008, 3.449, 8.786], [7.514, 1.871, 15.814], [0.303, 7.57, 14.125], [3.526, 2.572, 20.301], [1.521, 6.539, 17.579], [8.769, 1.161, 19.816], [3.528, 1.2, 21.776], [1.779, 3.69, 19.999], [3.586, 2.444, 18.275], [0.027, 2.575, 20.297], [6.922, 2.392, 18.209], [5.655, 1.036, 17.309], [8.822, 6.666, 16.122], [5.274, 1.161, 19.815], [3.524, 6.46, 21.746], [3.544, 5.089, 17.4], [10.338, 7.61, 18.066], [5.757, 5.866, 15.701], [1.781, 8.946, 19.987], [6.865, 3.905, 16.002], [6.12, 3.08, 13.964], [7.026, 4.02, 21.82], [2.0, 4.359, 12.817], [3.523, 4.018, 21.822], [0.03, 7.83, 20.268], [5.274, 5.168, 21.385], [8.775, 3.687, 20.005], [10.452, 3.551, 14.599], [3.532, 9.256, 21.806], [8.779, -0.095, 21.393], [9.74, 5.898, 14.321], [5.274, 3.688, 20.009], [0.028, 4.02, 21.814], [7.029, 7.826, 20.272], [6.179, 6.349, 13.805], [0.026, 6.46, 21.739], [5.272, 6.415, 19.793], [6.775, 5.042, 17.758], [8.731, 5.713, 17.866], [5.284, 8.944, 19.99], [1.779, 6.42, 19.789], [2.237, 2.904, 16.378], [8.809, 3.841, 16.824], [7.024, 1.202, 21.777], [0.031, 9.257, 21.806], [0.028, 1.201, 21.766], [8.655, 1.402, 17.549], [3.53, 7.827, 20.269], [7.024, 6.46, 21.748], [7.079, 1.228, 13.796], [3.416, 7.621, 18.176], [1.993, 1.542, 14.052], [7.202, -0.177, 17.697], [8.77, 6.416, 19.79], [7.033, 9.257, 21.811], [3.881, 0.107, 17.39], [0.207, 4.999, 18.14], [9.579, -0.129, 16.778], [1.778, 5.168, 21.378], [8.077, 2.892, 12.445], [7.024, 2.574, 20.302], [0.132, 2.133, 17.979], [8.53, 8.732, 16.982], [8.776, 5.168, 21.38], [1.661, 9.744, 17.247], [7.164, 7.546, 18.116], [5.281, -0.094, 21.394], [1.782, 1.163, 19.814], [0.352, 3.74, 16.521], [8.779, 8.945, 19.988], [1.782, -0.094, 21.391], [7.438, 8.824, 15.376], [1.98, 1.025, 17.728], [5.318, 6.562, 17.543], [7.725, 4.91, 14.323], [4.993, 8.429, 16.467], [4.211, 2.667, 12.064], [1.21, 2.979, 13.49], [0.804, 5.59, 15.824], [0.812, 10.261, 12.532], [7.155, 3.956, 13.069], [4.836, 3.494, 13.157], [3.245, 8.949, 16.914], [4.996, 2.998, 16.35]]}, "run_times": ["melt and quench of 2 cells with the learned potential PET-MAD, 64 runs (153 atoms): 2,022 to 5,559 s each on 4 vCPUs (AMD EPYC, Intel Xeon).", "r²SCAN relaxation, 128 runs (153 atoms): 87 to 717 s each on 16 vCPUs (AMD EPYC, Intel Xeon).", "HSE06 single point, 4 runs (153 atoms): 352 to 826 s each on 16 vCPUs (AMD EPYC, Intel Xeon)."]}